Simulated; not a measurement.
{"formula": "LaGaSi", "space_group": "I4_1md", "property": "plasma frequency and Fermi velocity", "method": {"name": "r²SCAN", "program": "The DFT code and BoltzTraP2 26.3.1", "known_error": "In our tests on 28 metals, its plasma frequencies missed the measured ones by 13% in the median and were mostly too high, most of all in the magnets Fe and FeSn, at 1.7 and 2.6 times the measured."}, "notes": ["BoltzTraP2 interpolated the bands from 2360 irreducible k-points. The sums over the Fermi surface are at 300 K, without spin–orbit coupling. The plasma frequency is Drude's, unscreened. All electrons are taken to have one mean free path λ, which isn't calculated. Correlations that make electrons heavier are left out."], "structure": {"cell": {"a": 4.33, "c": 14.36}, "sites": [["La", "4a", 0, 0, 0], ["Ga", "4a", 0, 0, 0.417], ["Si", "4a", 0, 0, 0.5842]], "relaxed_in": "r²SCAN", "starting_structure": "a calculated one from the Materials Project"}, "values": {"plasma_frequency_eV": 2.35, "rms_fermi_velocity_1e5_m_per_s": 4.18, "resistivity_times_mean_free_path_1e-16_ohm_m2": 41.6, "lowest_plasma_frequency_eV": 2.26, "highest_plasma_frequency_eV": 2.39, "resistivity_times_mean_free_path_along_best_axis_1e-16_ohm_m2": 39.2, "resistivity_times_mean_free_path_along_worst_axis_1e-16_ohm_m2": 47.4}, "ground_state": {"method": "r²SCAN", "program": "dft", "energy_above_hull_meV_per_atom": 0, "magnetic_order": "none"}, "notes_on_the_results": {"notes": ["The plasma frequency is 2.39 eV in the ab plane and 2.26 along c, with a root mean square of 2.35. On their own k-mesh, these sums have 0.27 states per eV and atom at the Fermi level.", "The resistivity times λ is 39.2 × 10⁻¹⁶ Ω m² in the ab plane and 47.4 along c, with a harmonic mean of 41.6."]}, "run_times": {"this_property": ["r²SCAN single point with band energies, 2 runs (6 atoms, 400 k-points): 15 s (bands at 65 k-points) and 22 s (bands at 161 k-points) on 4 vCPUs (AMD EPYC).", "r²SCAN single point with band energies, 7 runs (6 atoms, 400 k-points): from 10 s (bands at 320 k-points) to 34 s (bands at 2,360 k-points) on 16 vCPUs (AMD EPYC), summing to 1.9 min.", "BoltzTraP2, band interpolation and Boltzmann transport, 5 runs (6 atoms, 4 bands): from 5 s (65 irreducible k-points) to 50 s (2,360 irreducible k-points) on 4 vCPUs (AMD EPYC), summing to 77 s.", "Together these used 38 vCPU-minutes."]}}